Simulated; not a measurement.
{"formula": "MgZrAg2", "space_group": "P4/mmm", "property": "Bader charges", "method": {"name": "r²SCAN, with Bader's analysis of the density", "program": "our DFT code", "known_error": "In our tests on over 100 crystals, our DFT code's and VASP's mean charges of an element differed by 0.01 e in the median, and by about 0.3 e at most, in perchlorates, where our DFT code's match a calculation with all the electrons."}, "notes": ["A Bader charge is not an oxidation state: in a salt it's usually smaller, and in an alloy it also counts how the atoms share the space.", "Our own script averages the atoms' charges, and gives any maximum of the density on a bond between two like atoms of a non-metal or metalloid to those atoms.", "Electrons between the atoms, as in an electride, count as an atom's unless the density has a maximum there.", "The remaining notes are on the crystal's structure and ground state.", "r²SCAN can give a metal moments that are too large, or that the real one lacks, and can choose the wrong order."], "caution": "The crystal's structure or ground state is in some doubt; see the notes after the results.", "structure": {"cell": {"a": 3.19, "c": 7.482}, "sites": [["Mg", "1a", 0, 0, 0], ["Zr", "1b", 0, 0, 0.5], ["Ag", "2h", 0.5, 0.5, 0.2333]], "relaxed_in": "r²SCAN", "starting_structure": "a calculated one from the Alexandria database"}, "values": {"mean_charges_e": {"Mg": 1.54, "Zr": 1.26, "Ag": -1.4}, "mean_basin_volumes_Å3": {"Mg": 6.3, "Zr": 16.7, "Ag": 26.6}}, "ground_state": {"method": "r²SCAN", "program": "our DFT code", "energy_above_hull_meV_per_atom": 61, "magnetic_order": "ferromagnetic", "kind_of_order_is_decided_in_this_method": false}, "notes_on_the_results": {"notes": ["The remaining notes are on the crystal's structure and ground state.", "The crystal's relaxation began in space group Pmmm with 4 atoms in the primitive cell, and ended within 0.03 Å of the higher symmetry of space group P4/mmm.", "Another structure of this formula, one built by analogy with a form of MgZrAu₂, in space group Fm-3m, lies 24 meV per atom below the crystal.", "The magnetic order is undecided, since the lowest states are too close to rank with confidence."]}, "run_times": {"this_property": ["Our DFT code, r²SCAN single point with Bader charges, 2 runs (4 atoms, 2,880 k-points, spin-polarised): 56 to 82 s each on 16 vCPUs (Intel Xeon)."]}}